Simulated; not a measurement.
{"formula": "Ba3SrBi2O9", "space_group": "P-3m1", "property": "spin–orbit splittings at the band edges", "method": {"name": "r²SCAN with spin–orbit coupling", "program": "dft", "known_error": "In our tests on 11 semiconductors with no atom heavier than tellurium, r²SCAN's split-off energies were typically 5% under the measured ones (in Carrier and Wei, arXiv:cond-mat/0403409), while its gaps are usually too narrow, and its spin splittings have had only one test against measurement (Sakano et al., arXiv:1205.3005)."}, "notes": ["The bands, and so the gap, were made self-consistent with spin–orbit coupling, with no atom moved.", "The crystal has an inversion, which with time reversal keeps every level twofold, so no band's spins are split."], "caution": "The crystal's structure or ground state is in some doubt; see the notes after the results.", "structure": {"cell": {"a": 6.138, "c": 7.64}, "sites": [["Ba", "1a", 0, 0, 0], ["Ba", "2d", "1/3", "2/3", 0.3271], ["Sr", "1b", 0, 0, 0.5], ["Bi", "2d", "1/3", "2/3", 0.8348], ["O", "3e", 0.5, 0, 0], ["O", "6i", 0.1734, 0.8266, 0.6898]], "relaxed_in": "r²SCAN", "starting_structure": "a calculated one from the Alexandria database"}, "values": {"r²SCAN_gap_without_the_coupling_eV": 0.67, "r²SCAN_gap_with_the_coupling_eV": 0.66, "valence_top_at": "A", "conduction_bottom_at": "Γ", "valence_spin_splitting_meV": 0, "valence_spin_splitting_coefficient_α_eV_Å": 0, "conduction_spin_splitting_meV": 0, "conduction_spin_splitting_coefficient_α_eV_Å": 0}, "ground_state": {"method": "r²SCAN", "program": "dft", "energy_above_hull_meV_per_atom": 13, "magnetic_order": "none"}, "notes_on_the_results": {"notes": ["Without the coupling, neither edge is a threefold level that lies clear of the other bands, so no split-off energy is given.", "The remaining notes are on the crystal's structure and ground state.", "The crystal lies 13 meV per atom above another structure of this formula, one from our own calculations in space group C2.", "At its size, the gap in r²SCAN is typically 20 to 40% too narrow, by our tests, and can be under half the real one."]}, "run_times": {"this_property": ["r²SCAN+SOC single point with band energies (15 atoms, 72 k-points, with a search for the band edges over many further k-points): 29 s on 16 vCPUs (AMD EPYC)."]}}